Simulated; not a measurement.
{"formula": "SrPdZn4", "space_group": "Pmma", "property": "relaxed structure and formation energy", "method": {"name": "r²SCAN", "program": "dft", "known_error": "On alloys and other crystals with few anions or none in our tests, it missed measured formation enthalpies by 0.05 eV per atom and volumes by 1.5% on average. Its competing phases and elements may have used any of our builds. Put on one zero, their energies agreed within 0.13 meV per atom in nine of ten, but about one magnetic run in fifty ended in another state."}, "notes": ["The hull is built from a list of measured and predicted phases of these elements, in the same method. Most of those were relaxed by a learned potential and then loosely by DFT, which in a few left the potential's cell as it was.", "In our tests the cohesive energies of 22 transition metals missed by 0.4 eV per atom on average, and a compound carries its elements' errors in proportion.", "The states at the Fermi level are averaged over about 0.1 eV.", "A label such as Zn1 counts that element's sites, in the structure's order.", "The formation energy is relative to fcc Sr (ferromagnetic in r²SCAN, unlike the real metal; the moments lower that metal by about 8 meV per Sr atom), fcc Pd (ferromagnetic in r²SCAN, unlike the real metal; the moments lower that metal by about 10 meV per Pd atom) and hcp Zn.", "Our list of phases has no other structure of this formula, so none was compared."], "structure": {"cell": {"a": 7.783, "b": 4.085, "c": 7.431}, "sites": [["Sr", "2e", 0.25, 0, 0.4009], ["Pd", "2e", 0.25, 0, 0.801], ["Zn", "2a", 0, 0, 0], ["Zn", "2f", 0.25, 0.5, 0.0564], ["Zn", "4j", 0.0505, 0.5, 0.7544]], "relaxed_in": "r²SCAN", "before_relaxation": {"source": "a calculated one from the Alexandria database", "space_group": "Pmma", "cell": {"a": 8.222, "b": 4.016, "c": 7.28}, "sites": [["Sr", "2e", 0.25, 0, 0.3977], ["Pd", "2e", 0.25, 0, 0.8056], ["Zn", "2a", 0, 0, 0], ["Zn", "2f", 0.25, 0.5, 0.0513], ["Zn", "4j", 0.0492, 0.5, 0.727]]}}, "values": {"formation_energy_eV_per_atom": -0.32, "energy_above_hull_meV_per_atom": 90, "cohesive_energy_eV_per_atom": 2.28, "band_gap_eV": 0.0, "states_at_fermi_level_per_eV_per_atom": 0.42, "unenhanced_sommerfeld_coefficient_mJ_per_K2_per_mol_of_atoms": 0.99, "density_g_per_cm3": 6.4, "volume_Å3_per_atom": 19.69, "magnetic_order": "none", "dimensions_of_bonding": 3, "is_polar": false, "nearest_neighbours_Å": {"Pd–Zn": 2.44, "Zn–Zn": 2.73, "Sr–Pd": 2.97}, "neighbours": {"Sr": "1 Pd at 2.97 Å and 12 Zn at 3.27 to 3.67 Å", "Pd": "8 Zn (2 at 2.44, 4 at 2.59 and 2 at 2.79 Å) and 1 Sr at 2.97 Å", "Zn1": "2 Pd at 2.44 Å (180° apart), 8 Zn (4 at 2.77 and 4 at 2.85 Å) and 2 Sr at 3.56 Å", "Zn2": "8 Zn (4 at 2.73 and 4 at 2.85 Å), 2 Pd at 2.79 Å and 2 Sr at 3.27 Å [distorted cuboctahedron]", "Zn3": "2 Pd at 2.59 Å, 5 Zn (2 at 2.73, 2 at 2.77 and 1 at 3.11 Å) and 4 Sr (2 at 3.31 and 2 at 3.67 Å)"}, "lowest_mixture_of_other_formulas": [{"formula": "SrZn5", "space_group": "Pnma", "share_of_atoms": 0.5, "formation_energy_eV_per_atom": -0.26, "structure_is_from": "the Materials Project"}, {"formula": "SrPd2Zn3", "space_group": "P6/mmm", "share_of_atoms": 0.5, "formation_energy_eV_per_atom": -0.561, "structure_is_by_analogy": true}], "energy_above_that_mixture_meV_per_atom": 90}, "notes_on_the_results": {"notes": ["DFT reaches this structure both by itself and after a learned potential has taken the relaxation's first steps. No distortion of lower symmetry was looked for, except any that an order of spins or orbitals brings, so the crystal may be unstable against one.", "No lower state came from starting with parallel spins."]}, "run_times": {"relaxation_and_ground_state": ["The learned potential PET-MAD, first guess at the structure, which DFT may not use (12 atoms): 17 s on 4 vCPUs (Intel Xeon).", "r²SCAN single point, 6 runs (12 atoms): from 13 s (160 k-points, light settings) to 26 s (360 k-points) on 4 vCPUs (AMD EPYC), summing to 2.1 min.", "r²SCAN relaxation, 2 runs (12 atoms): 11 s (160 k-points, 5 steps) and 12 s (360 k-points, 4 steps) on 16 vCPUs (AMD EPYC).", "r²SCAN relaxation (12 atoms, 72 k-points, 6 steps): 20 s on 4 vCPUs (AMD EPYC).", "r²SCAN single point with band energies (12 atoms, 192 k-points, bands at 166 k-points): 17 s on 16 vCPUs (AMD EPYC).", "Together these used 21 vCPU-minutes."]}}